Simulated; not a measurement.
{"material": "amorphous SiO₂/largely crystalline HfO₂ with an oxide layer of 75% Ge and 25% Sc", "family": "dipole layers between amorphous silica and largely crystalline hafnia", "design": {"dopant": "Ge", "codopant": "Sc", "share": 25}, "added_cations_1e14_per_cm2": {"Ge": 5.44, "Sc": 1.81}, "method": "Learned potentials made this structure. NEP89 quenched the two films, and PET-MAD relaxed them, and then, with every mass set to 25 u, melted the middle of the stack at 5000 K, held it at 3200 K for 4.5 ps, cooled it to 1400 K in 9 ps and then to 100 K, and relaxed it. r²SCAN at 500 eV (PAW, Γ point, dipole correction) then relaxed it for up to 12 steps, towards 0.12 eV/Å. Atoms tagged 0 stayed where the potentials put them, and those tagged 2 moved as one body. The undoped stacks' and crystalline oxides' values were calculated beforehand in the DFT code, with the same PAW files. A threshold shift is the vacuum step of a blank, which is the same stack with a layer of HfO₂, less this stack's.", "check_against_measurements": "This method missed its check: for six elements, differences between mean shifts were 0.32 V off, where 0.25 was allowed and predicting no change gives 0.44. That supports a large change's direction, and not its size. The other quantities are unchecked. No measured shift was compared for Ge. Measured with Sc alone, in other stacks: −0.05 V for a whole film of its oxide, with fixed charge taken out (Adachi et al., ECS Transactions 11(4), 157, 2007).", "limits": "There is no silicon channel, gate metal or fixed charge, and the layer was put at the interface by hand. The potentials have no explicit long-range electrostatics. PET-MAD's energies favour large dipoles more than r²SCAN's do, so it probably exaggerates differences between layers. The slab's free faces can set its gap. The melt's height is fixed by an assumed volume for each oxide, which the added thickness mostly repeats.", "note": "This is one small glass. Its step scatters from glass to glass by 0.6 to 1.2 V, depending on the layer, so only the mean of many is a prediction. A state's shares are as the DFT code divides it among the atoms, and another division would give other shares.", "zero_of_the_shifts": "The blank only adds HfO₂ to HfO₂, which should shift nothing, yet its vacuum step lies 0.26 ± 0.05 V from that of the stack with no layer, for an unknown cause. So the zero of these shifts is unsure by about that much, and those from the blank were mostly more negative than the measured ones. This layer's mean shift is negative from the blank and positive from the stack with no layer, so the calculation doesn't show which way it moves a threshold.", "threshold_shift_of_all_cells_V": {"mean": -0.176, "standard_error": 0.079, "cells": 125, "mean_from_the_stack_with_no_layer": 0.093}, "r2SCAN": {"vacuum_step_hafnia_less_silica_eV": -1.464, "slab_gap_eV": 4.254, "highest_filled_state_shares": {"O": 0.95, "Si": 0.0, "Hf": 0.05, "Ge": 0.0, "Sc": 0.0}, "lowest_empty_state_shares": {"O": 0.58, "Si": 0.03, "Hf": 0.07, "Ge": 0.31, "Sc": 0.01}, "threshold_shift_V": -0.377, "largest_force_left_eV_per_angstrom": 0.06, "dopants": {"Ge": {"effective_coordination_number": 4.21, "oxygen_bond_angstrom": 1.782, "share_of_its_oxygens_on_Si": 0.24, "share_of_its_oxygens_on_Hf": 0.62}, "Sc": {"effective_coordination_number": 5.42, "oxygen_bond_angstrom": 2.081, "share_of_its_oxygens_on_Si": 0.0, "share_of_its_oxygens_on_Hf": 0.92}}, "Si_O_Si_bridges": 44, "oxygens_on_one_Si": 8, "O_O_bonds": 0}, "structure_from_the_learned_potentials": {"cell_angstrom": [10.5, 10.5, 29.0], "elements": "O Si O Si O O Si Si O Si O Si O O O O Si O O O O Si Si O O O Si O O O O O Si O O O O Si O O O O Si O O Si Si Si O O O Si O O Si O O O O O O Si Si O O O O O Si Si Si Si O Hf O O Hf O O O Hf Hf O O O Hf O Hf O Hf O O Hf O O O O Hf O O O O O Hf Hf O O Hf Hf O O Hf Hf O Hf O O Hf O O O O O O O O Hf O Hf O Hf O O O O O O Hf O O O Hf Hf Hf Ge O Sc O Ge O O Ge O Ge O O Ge O Sc O Ge O O O O O O", "tags": "00111000011111000101011110011001010101110110101111110011011000000000001111222222211212111121222212111111212122222222212111122221112212121111211111111111111111111111111", "positions_angstrom": [[10.264, 2.8, 5.351], [2.263, 7.018, 6.896], [4.691, 5.189, 11.936], [6.145, 0.309, 12.59], [4.112, 7.34, 10.646], [3.798, 2.827, 8.141], [10.419, 5.594, 7.391], [8.931, 3.667, 5.86], [3.517, 6.931, 5.893], [5.328, 6.315, 11.015], [5.787, 2.033, 9.687], [4.153, 2.318, 9.603], [7.736, 4.185, 11.652], [3.835, 0.7, 9.796], [2.628, 7.058, 8.476], [5.298, 7.05, 7.717], [6.586, 6.3, 8.309], [7.142, 9.794, 13.404], [7.691, 7.498, 8.374], [8.858, 6.328, 10.404], [1.378, 5.684, 6.713], [10.322, 1.934, 10.989], [3.726, 10.434, 14.592], [9.262, 2.285, 9.792], [0.448, 0.436, 10.78], [4.754, 1.205, 6.199], [3.985, 2.627, 6.536], [6.017, 10.227, 11.043], [2.597, 0.995, 15.055], [5.816, 10.239, 8.17], [1.142, 0.468, 5.982], [3.802, 7.448, 16.572], [9.658, 3.0, 8.422], [5.797, 10.404, 18.371], [2.437, 2.69, 5.988], [2.478, 4.255, 12.83], [10.167, 6.987, 8.168], [8.005, 5.808, 11.678], [3.43, 3.314, 10.599], [4.727, 0.422, 13.387], [7.506, 3.908, 5.074], [1.624, 8.399, 10.487], [5.472, 0.397, 9.66], [3.308, 9.922, 7.292], [9.41, 2.11, 12.321], [5.055, 7.336, 6.129], [0.596, 9.552, 9.891], [9.071, 7.458, 9.256], [6.049, 5.677, 9.701], [6.809, 1.781, 12.487], [9.597, 8.863, 9.852], [2.178, 4.124, 11.236], [1.452, 8.335, 6.388], [1.031, 9.946, 8.388], [2.571, 7.114, 10.084], [0.912, 3.139, 11.01], [5.306, 8.948, 5.906], [2.031, 5.643, 10.614], [6.673, 6.782, 11.826], [5.923, 6.235, 5.264], [10.247, 4.506, 8.574], [1.723, 9.815, 6.966], [6.281, 4.722, 5.835], [6.855, 5.044, 7.324], [4.933, 3.802, 5.907], [8.547, 2.899, 7.243], [9.44, 5.187, 6.17], [0.447, 2.175, 7.836], [0.943, 2.064, 6.267], [4.836, 10.209, 6.864], [3.931, 4.817, 13.31], [7.995, 2.874, 12.607], [9.805, 3.009, 19.077], [2.417, 6.83, 19.764], [0.636, 6.382, 23.863], [0.63, 8.824, 23.924], [9.385, 2.436, 23.502], [2.381, 6.431, 21.904], [4.131, 6.381, 23.861], [2.382, 1.184, 21.92], [2.381, 7.677, 23.493], [4.142, 9.246, 17.87], [3.084, 0.524, 17.922], [9.382, 9.156, 22.111], [6.411, 1.539, 15.677], [5.884, 2.436, 23.502], [4.151, 0.019, 20.317], [5.804, 1.363, 19.788], [6.07, 5.366, 18.379], [0.65, 4.358, 18.328], [5.879, 6.435, 21.903], [7.575, 2.496, 20.168], [0.635, 5.018, 22.386], [2.382, 3.902, 22.105], [7.633, 8.824, 23.926], [0.633, 3.58, 23.92], [4.644, 4.396, 16.593], [9.382, 7.68, 23.494], [0.558, 0.131, 20.083], [4.156, 5.322, 20.213], [9.789, 5.026, 15.326], [9.367, 1.489, 15.394], [8.045, 3.337, 16.778], [9.389, 6.766, 19.812], [4.132, 10.27, 22.402], [0.629, 7.865, 20.104], [9.385, 6.432, 21.907], [1.674, 1.421, 16.777], [7.634, 10.272, 22.404], [5.884, 3.906, 22.107], [7.634, 1.138, 23.879], [2.383, 2.434, 23.502], [0.632, 10.27, 22.403], [9.386, 3.902, 22.103], [7.636, 5.018, 22.384], [0.636, 1.137, 23.879], [4.131, 8.822, 23.922], [4.126, 4.02, 18.591], [4.134, 1.136, 23.878], [2.401, 5.466, 18.27], [4.157, 2.582, 20.043], [0.647, 5.295, 20.209], [0.491, 0.056, 17.472], [5.884, 9.16, 22.115], [7.636, 3.581, 23.917], [5.883, 1.188, 21.92], [5.882, 7.678, 23.493], [9.489, 8.538, 18.429], [7.517, 9.278, 18.445], [7.645, 10.427, 20.257], [4.132, 5.018, 22.385], [2.382, 9.156, 22.111], [7.718, 5.302, 20.303], [9.384, 1.183, 21.921], [9.372, 5.472, 18.242], [7.631, 6.383, 23.857], [4.485, 9.853, 15.901], [6.096, 3.484, 15.5], [6.936, 5.422, 15.404], [6.111, 7.905, 17.832], [4.132, 3.579, 23.918], [9.2, 1.292, 19.824], [5.897, 6.735, 19.825], [7.724, 3.948, 18.76], [8.473, 5.956, 14.677], [7.606, 9.715, 16.23], [5.546, 6.326, 16.627], [2.165, 8.537, 18.38], [9.405, 3.303, 15.602], [4.218, 7.822, 19.572], [4.862, 3.706, 14.0], [3.929, 7.759, 14.85], [3.068, 8.997, 13.998], [0.598, 9.276, 18.768], [8.884, 6.059, 12.992], [3.666, 6.155, 14.194], [7.932, 0.996, 16.296], [2.192, 2.858, 18.373], [2.679, 1.263, 19.845], [5.922, 2.87, 18.33], [7.177, 8.764, 14.799], [5.757, 7.718, 14.807], [8.504, 7.664, 15.058], [0.485, 3.176, 16.52], [7.598, 7.819, 19.939], [8.023, 3.411, 14.163], [8.348, 0.76, 18.007]]}, "structure_after_r2SCAN": {"cell_angstrom": [10.5, 10.5, 29.0], "elements": "O Si O Si O O Si Si O Si O Si O O O O Si O O O O Si Si O O O Si O O O O O Si O O O O Si O O O O Si O O Si Si Si O O O Si O O Si O O O O O O Si Si O O O O O Si Si Si Si O Hf O O Hf O O O Hf Hf O O O Hf O Hf O Hf O O Hf O O O O Hf O O O O O Hf Hf O O Hf Hf O O Hf Hf O Hf O O Hf O O O O O O O O Hf O Hf O Hf O O O O O O Hf O O O Hf Hf Hf Ge O Sc O Ge O O Ge O Ge O O Ge O Sc O Ge O O O O O O", "tags": "00111000011111000101011110011001010101110110101111110011011000000000001111222222211212111121222212111111212122222222212111122221112212121111211111111111111111111111111", "positions_angstrom": [[10.264, 2.8, 5.351], [2.263, 7.018, 6.896], [4.778, 5.224, 11.964], [6.312, 0.372, 12.566], [4.144, 7.356, 10.639], [3.798, 2.827, 8.141], [10.419, 5.594, 7.391], [8.931, 3.667, 5.86], [3.517, 6.931, 5.893], [5.372, 6.344, 11.014], [5.857, 2.074, 9.618], [4.225, 2.355, 9.598], [7.817, 4.252, 11.673], [3.917, 0.742, 9.842], [2.628, 7.058, 8.476], [5.298, 7.05, 7.717], [6.586, 6.3, 8.309], [7.333, 9.874, 13.376], [7.691, 7.498, 8.374], [8.895, 6.348, 10.382], [1.378, 5.684, 6.713], [10.408, 1.961, 10.988], [3.953, 10.504, 14.618], [9.315, 2.301, 9.813], [0.487, 0.442, 10.784], [4.754, 1.205, 6.199], [3.985, 2.627, 6.536], [6.168, 10.301, 11.016], [2.842, 1.083, 15.079], [5.816, 10.239, 8.17], [1.142, 0.468, 5.982], [4.075, 7.55, 16.596], [9.658, 3.0, 8.422], [6.094, 10.516, 18.399], [2.437, 2.69, 5.988], [2.592, 4.268, 12.855], [10.167, 6.987, 8.168], [8.061, 5.873, 11.675], [3.547, 3.374, 10.604], [4.901, 0.457, 13.364], [7.506, 3.908, 5.074], [1.643, 8.404, 10.486], [5.544, 0.44, 9.652], [3.308, 9.922, 7.292], [9.528, 2.185, 12.33], [5.055, 7.336, 6.129], [0.612, 9.558, 9.894], [9.078, 7.478, 9.242], [6.056, 5.678, 9.699], [6.934, 1.86, 12.489], [9.609, 8.882, 9.843], [2.276, 4.144, 11.256], [1.452, 8.335, 6.388], [1.031, 9.946, 8.388], [2.6, 7.126, 10.085], [1.032, 3.135, 11.001], [5.306, 8.948, 5.906], [2.086, 5.66, 10.645], [6.723, 6.84, 11.793], [5.923, 6.235, 5.264], [10.247, 4.506, 8.574], [1.723, 9.815, 6.966], [6.281, 4.722, 5.835], [6.855, 5.044, 7.324], [4.933, 3.802, 5.907], [8.547, 2.899, 7.243], [9.44, 5.187, 6.17], [0.447, 2.175, 7.836], [0.943, 2.064, 6.267], [4.836, 10.209, 6.864], [4.04, 4.852, 13.345], [8.12, 2.95, 12.622], [10.117, 3.132, 19.086], [2.728, 6.963, 19.78], [0.956, 6.517, 23.873], [0.95, 8.959, 23.934], [9.705, 2.571, 23.512], [2.701, 6.566, 21.914], [4.451, 6.516, 23.871], [2.702, 1.319, 21.93], [2.701, 7.812, 23.503], [4.438, 9.383, 17.869], [3.389, 0.668, 17.92], [9.702, 9.291, 22.121], [6.665, 1.658, 15.701], [6.204, 2.571, 23.512], [4.457, 0.151, 20.329], [6.118, 1.491, 19.798], [6.38, 5.492, 18.4], [0.945, 4.493, 18.339], [6.199, 6.57, 21.913], [7.895, 2.621, 20.172], [0.955, 5.153, 22.396], [2.702, 4.037, 22.115], [7.953, 8.959, 23.936], [0.953, 3.715, 23.93], [4.923, 4.526, 16.635], [9.702, 7.815, 23.504], [0.874, 0.253, 20.116], [4.469, 5.455, 20.233], [10.019, 5.141, 15.246], [9.624, 1.627, 15.387], [8.318, 3.476, 16.787], [9.698, 6.9, 19.822], [4.452, 10.405, 22.412], [0.94, 7.99, 20.122], [9.705, 6.567, 21.917], [1.96, 1.564, 16.801], [7.954, 10.407, 22.414], [6.204, 4.041, 22.117], [7.954, 1.273, 23.889], [2.703, 2.568, 23.512], [0.952, 10.405, 22.413], [9.706, 4.037, 22.113], [7.956, 5.153, 22.394], [0.956, 1.272, 23.889], [4.451, 8.957, 23.932], [4.414, 4.145, 18.621], [4.454, 1.271, 23.888], [2.707, 5.596, 18.294], [4.462, 2.708, 20.058], [0.954, 5.421, 20.22], [0.78, 0.222, 17.526], [6.204, 9.295, 22.125], [7.956, 3.716, 23.927], [6.203, 1.323, 21.93], [6.202, 7.813, 23.503], [9.796, 8.677, 18.449], [7.813, 9.398, 18.44], [7.963, 10.559, 20.26], [4.452, 5.153, 22.395], [2.702, 9.292, 22.121], [8.04, 5.434, 20.311], [9.704, 1.318, 21.931], [9.685, 5.615, 18.242], [7.951, 6.518, 23.867], [4.771, 9.975, 15.911], [6.325, 3.59, 15.49], [7.161, 5.528, 15.406], [6.418, 8.025, 17.824], [4.452, 3.714, 23.928], [9.51, 1.414, 19.824], [6.208, 6.864, 19.837], [8.022, 4.076, 18.771], [8.677, 6.074, 14.652], [7.868, 9.834, 16.21], [5.82, 6.445, 16.654], [2.474, 8.686, 18.401], [9.67, 3.433, 15.608], [4.528, 7.945, 19.573], [4.991, 3.77, 14.06], [4.135, 7.793, 14.861], [3.262, 9.066, 14.082], [0.903, 9.414, 18.794], [8.97, 6.178, 12.953], [3.8, 6.209, 14.217], [8.197, 1.117, 16.294], [2.48, 2.988, 18.394], [2.982, 1.39, 19.857], [6.223, 2.996, 18.354], [7.373, 8.876, 14.796], [5.965, 7.803, 14.783], [8.709, 7.776, 15.045], [0.754, 3.327, 16.522], [7.903, 7.952, 19.942], [8.183, 3.501, 14.167], [8.628, 0.884, 18.001]]}, "run_times": ["melt and quench of 2 cells with the learned potential PET-MAD, 64 runs (167 atoms): 2,068 to 11,118 s each on 4 vCPUs (AMD EPYC, Intel Xeon).", "r²SCAN relaxation, 128 runs (167 atoms): 99 to 1,210 s each on 16 vCPUs (AMD EPYC, Intel Xeon).", "HSE06 single point, 4 runs (167 atoms): 429 to 736 s each on 16 vCPUs (AMD EPYC)."]}